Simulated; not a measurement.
{"formula": "ScZrInAl", "space_group": "P4mm", "property": "orbital make-up of the electronic states", "method": {"name": "r²SCAN, with Löwdin's projections of the states", "program": "our DFT code", "known_error": "In our tests on 61 crystals, our DFT code and VASP agreed within 0.05 eV on a centre and 1 point on a share nine times in ten, but another choice of orbitals often changes a share by 10 to 60% of itself, and typically moves a centre by 0.1 eV, or by 0.3 for an early metal's d and 0.7 for a metal's p."}, "notes": ["Our DFT code projects the states on free atoms' orbitals, made orthogonal by Löwdin's method, and our own script averages over energy, so counts and shares are approximate.", "A shell's centre is the mean energy of the middle 80% of its filled states, over all its element's atoms, and its marks are the means around their 10% and 90% points. Its count includes its share of the bonds, so a formally empty shell has one too.", "Energies are from the Fermi level, and states are counted down to −17 eV. A shell may have gaps between its marks, so its centre is a mean and needn't be a level. Weight in a distant band can pull a mark far out, and the centre too.", "Densities of states are of both spins, and are converged to about 5%, except beside narrow peaks and in dips. Those at the Fermi level are averaged over about 0.1 eV, so beside a steep edge they take in its tail.", "The rest of the states lies in shells that aren't named, such as most elements' outer s, or in no orbital, as between the atoms. Most metals' empty p shells aren't projected on, so their neighbours' counts and shares take in part of that weight.", "The d shell of Sc is wide enough to take in part of the neighbours' states, so its weight in the filled states and at the Fermi level can be too high.", "These states are calculated without spin–orbit coupling, which would split In 5p.", "The remaining notes are on the crystal's structure and ground state.", "r²SCAN can give a metal moments that are too large, or that the real one lacks, and can choose the wrong order."], "caution": "The crystal's structure or ground state is in some doubt; see the notes after the results.", "values": {"filled_shells": {"Sc 3d": {"electrons_per_atom": 1.9, "centre_eV": -1.42, "lower_mark_eV": -4.3, "upper_mark_eV": -0.2}, "Zr 4d": {"electrons_per_atom": 3.1, "centre_eV": -1.66, "lower_mark_eV": -4.6, "upper_mark_eV": -0.3}, "In 5s": {"electrons_per_atom": 1.1, "centre_eV": -6.04, "lower_mark_eV": -8.4, "upper_mark_eV": -2.8}, "In 5p": {"electrons_per_atom": 2.3, "centre_eV": -2.74, "lower_mark_eV": -6.6, "upper_mark_eV": -0.8}, "Al 3p": {"electrons_per_atom": 2.3, "centre_eV": -2.52, "lower_mark_eV": -5.7, "upper_mark_eV": -0.8}}, "states_at_the_fermi_level_per_eV_per_atom": 0.7, "mean_states_per_eV_per_atom_in_ranges_from_the_fermi_level": {"−1.5 to 0 eV": 0.7, "−0.3 to 0 eV": 0.68, "0 to 0.3 eV": 0.59, "0 to 1.5 eV": 0.6}, "shares_at_the_fermi_level_percent": {"Sc 3d": 39, "Zr 4d": 38, "In 5p": 9, "Al 3p": 7, "the rest": 6}, "states_at_the_fermi_level_per_eV_per_atom_of_its_element": {"Sc 3d": 1.08, "Zr 4d": 1.06, "In 5s": 0.013, "In 5p": 0.26, "Al 3p": 0.2}}, "structure": {"cell": {"a": 3.073, "c": 8.749}, "sites": [["Sc", "1a", 0, 0, 0], ["Zr", "1a", 0, 0, 0.4671], ["In", "1b", 0.5, 0.5, 0.7344], ["Al", "1b", 0.5, 0.5, 0.2347]], "relaxed_in": "r²SCAN", "starting_structure": "a calculated one from the Alexandria database"}, "ground_state": {"method": "r²SCAN", "program": "our DFT code", "energy_above_hull_meV_per_atom": 67, "magnetic_order": "ferromagnetic", "kind_of_order_is_decided_in_this_method": false}, "notes_on_the_results": {"notes": ["Within 1.5 eV of the Fermi level the density of states, per eV and atom and averaged over about 0.1 eV, is highest (0.86) at −1.30 eV. It stays above half of that from −2.88 to +0.47 eV, which reaches beyond those 1.5 eV. Within 1.5 eV of the Fermi level it is lowest (0.41) at +0.55 eV.", "The remaining notes are on the crystal's structure and ground state.", "The magnetic order is undecided, since the lowest states are too close to rank with confidence."]}, "run_times": {"this_property": ["Our DFT code, r²SCAN single point with density of states (4 atoms, 576 k-points, 3,528-point k-mesh for the density of states, spin-polarised): 87 s on 4 vCPUs (AMD EPYC).", "Our DFT code, r²SCAN single point with density of states (4 atoms, 1,734 k-points, 3,528-point k-mesh for the density of states, spin-polarised): 26 s on 16 vCPUs (AMD EPYC).", "Together these used 13 vCPU-minutes."]}}